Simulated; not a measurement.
{"formula": "CuMnIn4S8", "space_group": "R3m", "property": "magnetocrystalline anisotropy and orbital moments", "method": {"name": "r²SCAN with spin–orbit coupling, in the projected form, by second variation, summed by tetrahedra", "program": "dft", "known_error": "On 20 ferromagnetic metals in our tests, given their measured structures and orders, it had the measured easy direction for 16 and the anisotropy constant within a factor of two for 10, but another order can reverse its sign. r²SCAN has no unique form for spins that can tilt. On 60 random magnets with small cells, in the DFT code but with smearing, older PAW data and coarser k-meshes, the spin–orbit part in its multicollinear form, which we trust less, differed from the projected form's by a median of 21%, and had the other sign for 6. In the projected form, second variation came within 10% of self-consistent runs for 56 of the 58 of those that had both."}, "notes": ["The anisotropy is for 0 K, and includes the dipolar energy. We haven't tested the orbital moments against measurements.", "An element's sites are numbered as they come in the structure.", "The remaining notes are on the crystal's structure and ground state.", "Without a U, r²SCAN can turn an insulating sulfide or selenide with moments into a metal, as r²SCAN did GaV₄S₈ in our tests, though most such metals had no gap in HSE06 either.", "r²SCAN can give a metal moments that are too large, or that the real one lacks, and can choose the wrong order."], "caution": "Some of these results are doubtful; see the notes after them.", "structure": {"cell": {"a": 7.524, "c": 18.283}, "sites": [["Cu", "3a", 0, 0, 0], ["Mn", "3a", 0, 0, 0.371], ["In", "3a", 0, 0, 0.755], ["In", "9b", 0.1599, 0.8401, 0.2124], ["S", "3a", 0, 0, 0.1291], ["S", "3a", 0, 0, 0.619], ["S", "9b", 0.1511, 0.8489, 0.4597], ["S", "9b", 0.1724, 0.8276, 0.9636]], "relaxed_in": "r²SCAN", "starting_structure": "a calculated one from the Alexandria database"}, "values": {"anisotropy_constant_MJ_per_m3": 0.0027, "anisotropy_energy_meV_per_magnetic_atom": 0.005, "easy_axis": "c", "direction_is_clear_of_the_k_point_error": false, "spin_magnetisation_T": 0.16, "orbital_moments_μB": {"spins along c": {"Cu": 0.02}, "spins along a": {"Cu": 0.024}}}, "ground_state": {"method": "r²SCAN", "program": "dft", "energy_above_hull_meV_per_atom": 24, "magnetic_order": "ferromagnetic"}, "notes_on_the_results": {"notes": ["Spin–orbit coupling is added to the collinear state by second variation. In r²SCAN the spin moments within atomic spheres are Cu −0.15, Mn 3.99, S4 −0.05 μB.", "The easy axis comes out as c. Spins at right angles to it, along a, cost 0.0050 meV per magnetic atom more, so K = 0.0027 MJ/m³, to within about 0.0174 from the k-points and how they are summed. K is too near its error, so which direction is easier isn't settled.", "In meV per magnetic atom, the energy along a less that along c is made of +0.011 from spin–orbit coupling in second variation with smearing, −0.007 from removing the smearing and +0.001 from the dipolar fields between the atoms (without a sample's shape). Half the change in each element's spin–orbit energy is Cu −0.023, Mn +0.008, In +0.015, S +0.011. That splits what two elements cause together equally between them, and would add up to the first part if second order were exact. The shares leave out what removing the smearing adds, so they are at best a rough guide to which element causes the anisotropy.", "Orbital moments are means over a site's atoms, projected on orthogonalised (Löwdin) atomic orbitals, in second variation, and positive where parallel to the atom's spin.", "The anisotropy field 2|K|/M would be 0.043 T and the hardness 0.37, but no field, magnetic hardness or energy product is given as a value, since K's sign isn't settled.", "The elements' parts nearly cancel, so second variation may be far off a self-consistent result.", "The dipolar part is summed over the spin density of the run without spin–orbit coupling. It leaves out each atom's field on itself, taking an atom to be all the points that lie nearest to it. With touching spheres as the atoms, it would be +0.0020 meV per magnetic atom, in place of +0.0015.", "In its projected form, r²SCAN sees the spin density only along the direction that is being tested, so a tilt of the spins away from that direction has no exchange field.", "The finest k-mesh has 1,000 points. The directions' energies are summed on it by tetrahedra, which have no smearing but converge more slowly with the k-mesh. The density, the spin and orbital moments and the elements' shares have a Gaussian smearing of 0.1 eV. The PAW data and the cutoff, of 528 eV, are the defaults of the DFT code.", "The remaining notes are on the crystal's structure and ground state.", "The Mn ions lie on a symmetry axis and, by a rough count from the net moment, may have their d level partly filled. Uniform strains that split it led to no clearly lower state, but no run started from a Jahn–Teller distortion that alternates from ion to ion. So r²SCAN could have missed a gap that needs such a distortion, or an order of the orbitals or charges.", "The ground state's Fermi level lies about 0.2 eV below a gap of about 0.4 eV, with 1 hole between them for every 14 atoms."]}, "run_times": {"this_property": ["r²SCAN single point (14 atoms, 5×5×5 k-mesh, spin-polarised): 38 s on 4 vCPUs (Intel Xeon).", "NumPy and SciPy, dipolar sum over the spin density: 13 s on 4 vCPUs (Intel Xeon).", "r²SCAN single point with force-theorem magnetic anisotropy, continued from the converged state (14 atoms, 5×5×5 k-mesh, 10×10×10 k-mesh for the non-self-consistent bands, spin-polarised): 4.6 min on 4 vCPUs (Intel Xeon).", "Together these used 22 vCPU-minutes."]}}